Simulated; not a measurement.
{"material": "amorphous Al₀.₇Y₀.₃O₁.₀₉N₀.₂₇ on GaN", "family": "amorphous insulators on GaN and silicon carbide", "design": {"channel": "GaN", "host": "Al", "guest": "Y", "share": 0.3, "nitrogen": 0.2}, "what": "one periodic stack of amorphous Al₀.₇Y₀.₃O₁.₀₉N₀.₂₇ and GaN(0001), with two interfaces", "formula": "Al37Ga120Y16H18N137O63", "method": "Quenched from the melt with the learned potential PET-MAD, and partly relaxed in r²SCAN with the channel's inner planes held. The barriers use this stack's line-up, HSE06 edges for the channel, and dielectric-dependent PBE0 edges for the vibrating glass. The channel is two mirrored halves, whose backs are capped with hydrogen and face each other across a gap.", "check_against_measurements": {"summary": "Barriers for holes were compared with 18 photoemission values from three groups, mostly of simple oxides on GaN. A change of insulator within one group's values was 0.63 eV off, against 1.03 eV for predicting no change, but among the metal oxides alone it was hardly better than predicting no change. Barriers for electrons failed the same check (1.6 eV off, no better than no change), and oxynitrides, the interface's own dipole and the other properties are unchecked.", "properties": {"barrier for holes": {"bar": "missed, with an error in a change of 0.63 eV, where 0.5 was allowed and predicting no change gives 1.03", "least_change_taken_as_resolved": "0.65 eV"}}, "failed": {"barrier for electrons": "an error in a change of 1.63 eV, against a bar of 0.50 and 1.60 for predicting no change"}}, "known_limit": "Against 12 measured cases on GaN and SiC, ten of this method's conduction edges were within about 0.8 eV, as often high as low. MgO's was about 3 eV too low, and that of an oxide of Al and Ti 1.5 eV too high. So a change in the barrier for electrons between insulators was no better than predicting none.", "caveats": ["By our own rule, a cell is partly crystallised if its cations' strongest Bragg peak is over half a perfect crystal's. Glassy ones have 0.15 to 0.4 of it, and some lie between.", "The hybrid's gaps of these glasses can miss those of real films by about 2 eV either way. Silica's is 9.9 eV against a measured 8.9 (Afanas'ev and Stesmans, 2000), and MgO's barriers on GaN are 2.3 eV for holes and 0.1 for electrons, against a measured 1.2 and 2.8 (Supardan and colleagues, 2019)."], "against_photoemission": "This very pair wasn't compared. In the check's Al₂O₃ on GaN, the insulator's conduction edge over the channel's valence edge is 0.13 eV above the median of 3 series of measurements (whose values span 0.8 eV), and the barrier for holes is within 0.1 eV of the median of 2 series of measurements (whose values span 0.8 eV). Nitrogen moves the valence edge, and this design may miss by another amount.", "quench_ps": 13.8, "partly_crystallised": false, "strongest_bragg_peak_of_the_cations": 0.21, "barriers_ev": {"electrons": 1.957, "holes": 0.155}, "r2scan_gap_at_one_k_point_ev": 1.203, "largest_force_left_ev_angstrom": 0.063, "structure_from_learned_potential": {"lattice_angstrom": [[9.567, 5.524, 0.0], [-9.567, 5.524, 0.0], [0.0, 0.0, 46.713]], "sites_fractional": [["Ga", 0.0122, 0.4994, 0.6047], ["Ga", 0.1687, 0.8377, 0.5991], ["Ga", 0.9979, 0.9945, 0.5999], ["Ga", 0.1735, 0.3331, 0.5995], ["Ga", 0.3401, 0.675, 0.5985], ["Ga", 0.336, 0.1667, 0.6005], ["Ga", 0.5026, 0.5027, 0.5928], ["Ga", 0.6713, 0.8381, 0.5965], ["Ga", 0.5036, 0.0034, 0.6], ["Ga", 0.669, 0.3278, 0.6047], ["Ga", 0.8367, 0.6592, 0.6043], ["Ga", 0.8371, 0.169, 0.6008], ["N", 0.1717, 0.6713, 0.5866], ["N", 0.3374, 0.0031, 0.5865], ["N", 0.1687, 0.1638, 0.5873], ["N", 0.3376, 0.5059, 0.5852], ["N", 0.5037, 0.8386, 0.5854], ["N", 0.5032, 0.3343, 0.5879], ["N", 0.6733, 0.6674, 0.5871], ["N", 0.8389, 0.0042, 0.5858], ["N", 0.6683, 0.1675, 0.5868], ["N", 0.8373, 0.4929, 0.5896], ["N", 0.9962, 0.8273, 0.5863], ["N", 0.0078, 0.3352, 0.5874], ["Ga", 0.1659, 0.6666, 0.5451], ["Ga", 0.3337, 0.9997, 0.5447], ["Ga", 0.1665, 0.1658, 0.5451], ["Ga", 0.3322, 0.5007, 0.5435], ["Ga", 0.4997, 0.8343, 0.544], ["Ga", 0.5011, 0.3312, 0.5447], ["Ga", 0.6703, 0.6682, 0.5442], ["Ga", 0.8354, 0.0023, 0.5444], ["Ga", 0.6671, 0.1672, 0.5453], ["Ga", 0.8343, 0.4987, 0.547], ["Ga", 0.9989, 0.8319, 0.5451], ["Ga", 0.0005, 0.3345, 0.5456], ["N", 0.0, 0.5, 0.5313], ["N", 0.1667, 0.8333, 0.5313], ["N", 0.0, 0.0, 0.5313], ["N", 0.1667, 0.3333, 0.5313], ["N", 0.3333, 0.6667, 0.5313], ["N", 0.3333, 0.1667, 0.5313], ["N", 0.5, 0.5, 0.5313], ["N", 0.6667, 0.8333, 0.5313], ["N", 0.5, 0.0, 0.5313], ["N", 0.6667, 0.3333, 0.5313], ["N", 0.8333, 0.6667, 0.5313], ["N", 0.8333, 0.1667, 0.5313], ["Ga", 0.0, 0.5, 0.4894], ["Ga", 0.1667, 0.8333, 0.4894], ["Ga", 0.0, 0.0, 0.4894], ["Ga", 0.1667, 0.3333, 0.4894], ["Ga", 0.3333, 0.6667, 0.4894], ["Ga", 0.3333, 0.1667, 0.4894], ["Ga", 0.5, 0.5, 0.4894], ["Ga", 0.6667, 0.8333, 0.4894], ["Ga", 0.5, 0.0, 0.4894], ["Ga", 0.6667, 0.3333, 0.4894], ["Ga", 0.8333, 0.6667, 0.4894], ["Ga", 0.8333, 0.1667, 0.4894], ["N", 0.1667, 0.6667, 0.4757], ["N", 0.3333, 1.0, 0.4757], ["N", 0.1667, 0.1667, 0.4757], ["N", 0.3333, 0.5, 0.4757], ["N", 0.5, 0.8333, 0.4757], ["N", 0.5, 0.3333, 0.4757], ["N", 0.6667, 0.6667, 0.4757], ["N", 0.8333, 1.0, 0.4757], ["N", 0.6667, 0.1667, 0.4757], ["N", 0.8333, 0.5, 0.4757], ["N", 0.0, 0.8333, 0.4757], ["N", 1.0, 0.3333, 0.4757], ["Ga", 0.1667, 0.6667, 0.4338], ["Ga", 0.3333, 1.0, 0.4338], ["Ga", 0.1667, 0.1667, 0.4338], ["Ga", 0.3333, 0.5, 0.4338], ["Ga", 0.5, 0.8333, 0.4338], ["Ga", 0.5, 0.3333, 0.4338], ["Ga", 0.6667, 0.6667, 0.4338], ["Ga", 0.8333, 1.0, 0.4338], ["Ga", 0.6667, 0.1667, 0.4338], ["Ga", 0.8333, 0.5, 0.4338], ["Ga", 0.0, 0.8333, 0.4338], ["Ga", 1.0, 0.3333, 0.4338], ["N", 0.0, 0.5, 0.4201], ["N", 0.1667, 0.8333, 0.4201], ["N", 0.0, 0.0, 0.4201], ["N", 0.1667, 0.3333, 0.4201], ["N", 0.3333, 0.6667, 0.4201], ["N", 0.3333, 0.1667, 0.4201], ["N", 0.5, 0.5, 0.4201], ["N", 0.6667, 0.8333, 0.4201], ["N", 0.5, 0.0, 0.4201], ["N", 0.6667, 0.3333, 0.4201], ["N", 0.8333, 0.6667, 0.4201], ["N", 0.8333, 0.1667, 0.4201], ["Ga", 0.0, 0.5, 0.3782], ["Ga", 0.1667, 0.8333, 0.3782], ["Ga", 0.0, 0.0, 0.3782], ["Ga", 0.1667, 0.3333, 0.3782], ["Ga", 0.3333, 0.6667, 0.3782], ["Ga", 0.3333, 0.1667, 0.3782], ["Ga", 0.5, 0.5, 0.3782], ["Ga", 0.6667, 0.8333, 0.3782], ["Ga", 0.5, 0.0, 0.3782], ["Ga", 0.6667, 0.3333, 0.3782], ["Ga", 0.8333, 0.6667, 0.3782], ["Ga", 0.8333, 0.1667, 0.3782], ["N", 0.1667, 0.6667, 0.3645], ["N", 0.3333, 1.0, 0.3645], ["N", 0.1667, 0.1667, 0.3645], ["N", 0.3333, 0.5, 0.3645], ["N", 0.5, 0.8333, 0.3645], ["N", 0.5, 0.3333, 0.3645], ["N", 0.6667, 0.6667, 0.3645], ["N", 0.8333, 1.0, 0.3645], ["N", 0.6667, 0.1667, 0.3645], ["N", 0.8333, 0.5, 0.3645], ["N", 0.0, 0.8333, 0.3645], ["N", 1.0, 0.3333, 0.3645], ["H", 0.3333, 1.0, 0.3427], ["H", 0.1667, 0.1667, 0.3427], ["H", 0.3333, 0.5, 0.3427], ["H", 0.5, 0.8333, 0.3427], ["H", 0.6667, 0.6667, 0.3427], ["H", 0.6667, 0.1667, 0.3427], ["H", 0.8333, 0.5, 0.3427], ["H", 0.0, 0.8333, 0.3427], ["H", 1.0, 0.3333, 0.3427], ["Ga", 0.0057, 0.4977, 0.9941], ["Ga", 0.1648, 0.8318, 0.9987], ["Ga", 0.9995, 0.9965, 0.0008], ["Ga", 0.1705, 0.3365, 0.0011], ["Ga", 0.3327, 0.6672, 0.0003], ["Ga", 0.3351, 0.1694, 0.9997], ["Ga", 0.5047, 0.501, 0.0031], ["Ga", 0.666, 0.8304, 0.0011], ["Ga", 0.5016, 0.9986, 0.0023], ["Ga", 0.6712, 0.3314, 0.0002], ["Ga", 0.8357, 0.6675, 0.0], ["Ga", 0.839, 0.1629, 0.0024], ["N", 0.1657, 0.665, 0.013], ["N", 0.3341, 0.0009, 0.0125], ["N", 0.1672, 0.1659, 0.0137], ["N", 0.3385, 0.5046, 0.0146], ["N", 0.5005, 0.8317, 0.0142], ["N", 0.5038, 0.3319, 0.0139], ["N", 0.6706, 0.6675, 0.0144], ["N", 0.8319, 0.994, 0.0148], ["N", 0.67, 0.1645, 0.0145], ["N", 0.8388, 0.5006, 0.0115], ["N", 0.0006, 0.8315, 0.0142], ["N", 0.0022, 0.3342, 0.0132], ["Ga", 0.1655, 0.6658, 0.0548], ["Ga", 0.3325, 0.9998, 0.0553], ["Ga", 0.1666, 0.1665, 0.0556], ["Ga", 0.3339, 0.5012, 0.0562], ["Ga", 0.4998, 0.8325, 0.0561], ["Ga", 0.5006, 0.3325, 0.0559], ["Ga", 0.668, 0.6672, 0.0562], ["Ga", 0.8333, 0.9991, 0.0563], ["Ga", 0.6673, 0.1667, 0.0562], ["Ga", 0.8355, 0.5005, 0.0544], ["Ga", 0.0003, 0.833, 0.0557], ["Ga", 0.0006, 0.335, 0.0553], ["N", 0.0, 0.5, 0.0693], ["N", 0.1667, 0.8333, 0.0693], ["N", 0.0, 0.0, 0.0693], ["N", 0.1667, 0.3333, 0.0693], ["N", 0.3333, 0.6667, 0.0693], ["N", 0.3333, 0.1667, 0.0693], ["N", 0.5, 0.5, 0.0693], ["N", 0.6667, 0.8333, 0.0693], ["N", 0.5, 0.0, 0.0693], ["N", 0.6667, 0.3333, 0.0693], ["N", 0.8333, 0.6667, 0.0693], ["N", 0.8333, 0.1667, 0.0693], ["Ga", 0.0, 0.5, 0.1112], ["Ga", 0.1667, 0.8333, 0.1112], ["Ga", 0.0, 0.0, 0.1112], ["Ga", 0.1667, 0.3333, 0.1112], ["Ga", 0.3333, 0.6667, 0.1112], ["Ga", 0.3333, 0.1667, 0.1112], ["Ga", 0.5, 0.5, 0.1112], ["Ga", 0.6667, 0.8333, 0.1112], ["Ga", 0.5, 0.0, 0.1112], ["Ga", 0.6667, 0.3333, 0.1112], ["Ga", 0.8333, 0.6667, 0.1112], ["Ga", 0.8333, 0.1667, 0.1112], ["N", 0.1667, 0.6667, 0.1249], ["N", 0.3333, 1.0, 0.1249], ["N", 0.1667, 0.1667, 0.1249], ["N", 0.3333, 0.5, 0.1249], ["N", 0.5, 0.8333, 0.1249], ["N", 0.5, 0.3333, 0.1249], ["N", 0.6667, 0.6667, 0.1249], ["N", 0.8333, 1.0, 0.1249], ["N", 0.6667, 0.1667, 0.1249], ["N", 0.8333, 0.5, 0.1249], ["N", 0.0, 0.8333, 0.1249], ["N", 1.0, 0.3333, 0.1249], ["Ga", 0.1667, 0.6667, 0.1668], ["Ga", 0.3333, 1.0, 0.1668], ["Ga", 0.1667, 0.1667, 0.1668], ["Ga", 0.3333, 0.5, 0.1668], ["Ga", 0.5, 0.8333, 0.1668], ["Ga", 0.5, 0.3333, 0.1668], ["Ga", 0.6667, 0.6667, 0.1668], ["Ga", 0.8333, 1.0, 0.1668], ["Ga", 0.6667, 0.1667, 0.1668], ["Ga", 0.8333, 0.5, 0.1668], ["Ga", 0.0, 0.8333, 0.1668], ["Ga", 1.0, 0.3333, 0.1668], ["N", 0.0, 0.5, 0.1805], ["N", 0.1667, 0.8333, 0.1805], ["N", 0.0, 0.0, 0.1805], ["N", 0.1667, 0.3333, 0.1805], ["N", 0.3333, 0.6667, 0.1805], ["N", 0.3333, 0.1667, 0.1805], ["N", 0.5, 0.5, 0.1805], ["N", 0.6667, 0.8333, 0.1805], ["N", 0.5, 0.0, 0.1805], ["N", 0.6667, 0.3333, 0.1805], ["N", 0.8333, 0.6667, 0.1805], ["N", 0.8333, 0.1667, 0.1805], ["Ga", 0.0, 0.5, 0.2224], ["Ga", 0.1667, 0.8333, 0.2224], ["Ga", 0.0, 0.0, 0.2224], ["Ga", 0.1667, 0.3333, 0.2224], ["Ga", 0.3333, 0.6667, 0.2224], ["Ga", 0.3333, 0.1667, 0.2224], ["Ga", 0.5, 0.5, 0.2224], ["Ga", 0.6667, 0.8333, 0.2224], ["Ga", 0.5, 0.0, 0.2224], ["Ga", 0.6667, 0.3333, 0.2224], ["Ga", 0.8333, 0.6667, 0.2224], ["Ga", 0.8333, 0.1667, 0.2224], ["N", 0.1667, 0.6667, 0.2361], ["N", 0.3333, 1.0, 0.2361], ["N", 0.1667, 0.1667, 0.2361], ["N", 0.3333, 0.5, 0.2361], ["N", 0.5, 0.8333, 0.2361], ["N", 0.5, 0.3333, 0.2361], ["N", 0.6667, 0.6667, 0.2361], ["N", 0.8333, 1.0, 0.2361], ["N", 0.6667, 0.1667, 0.2361], ["N", 0.8333, 0.5, 0.2361], ["N", 0.0, 0.8333, 0.2361], ["N", 1.0, 0.3333, 0.2361], ["H", 0.3333, 1.0, 0.2579], ["H", 0.1667, 0.1667, 0.2579], ["H", 0.3333, 0.5, 0.2579], ["H", 0.5, 0.8333, 0.2579], ["H", 0.6667, 0.6667, 0.2579], ["H", 0.6667, 0.1667, 0.2579], ["H", 0.8333, 0.5, 0.2579], ["H", 0.0, 0.8333, 0.2579], ["H", 1.0, 0.3333, 0.2579], ["Al", 0.5018, 0.8346, 0.9457], ["O", 0.6629, 0.8486, 0.6353], ["O", 0.338, 0.7071, 0.9599], ["N", 0.0467, 0.9275, 0.91], ["Al", 0.8524, 0.1004, 0.7662], ["Al", 0.3574, 0.3614, 0.9493], ["Al", 0.3711, 0.8487, 0.8881], ["O", 0.5403, 0.5349, 0.6838], ["O", 0.8868, 0.276, 0.7766], ["Al", 0.1573, 0.0092, 0.6554], ["N", 0.1547, 0.8963, 0.7329], ["N", 0.9063, 0.9123, 0.8489], ["N", 0.6881, 0.9939, 0.7463], ["O", 0.8181, 0.6325, 0.7216], ["O", 0.0119, 0.6866, 0.8583], ["Y", 0.052, 0.9992, 0.8105], ["O", 0.9033, 0.8897, 0.7042], ["Al", 0.4838, 0.4909, 0.8901], ["Al", 0.5203, 0.8473, 0.652], ["Al", 0.3962, 0.1611, 0.8709], ["N", 0.0348, 0.5043, 0.9538], ["O", 0.9854, 0.5217, 0.7426], ["O", 0.6346, 0.6264, 0.9082], ["O", 0.472, 0.3052, 0.7942], ["O", 0.384, 0.7901, 0.7722], ["O", 0.8646, 0.0183, 0.798], ["O", 0.3694, 0.0147, 0.8921], ["O", 0.9765, 0.9752, 0.9619], ["O", 0.0988, 0.5848, 0.7949], ["Al", 0.6509, 0.6542, 0.9452], ["O", 0.5251, 0.8852, 0.909], ["O", 0.4373, 0.8466, 0.8524], ["O", 0.5854, 0.8444, 0.6875], ["O", 0.6258, 0.7793, 0.8251], ["Y", 0.0325, 0.0761, 0.8802], ["O", 0.1913, 0.447, 0.7592], ["O", 0.2515, 0.4795, 0.6871], ["O", 0.8645, 0.3829, 0.684], ["O", 0.7152, 0.1764, 0.9137], ["Y", 0.8428, 0.7158, 0.8774], ["Al", 0.0328, 0.446, 0.7705], ["O", 0.695, 0.3602, 0.7272], ["N", 0.0578, 0.7128, 0.6901], ["N", 0.5218, 0.1763, 0.8418], ["O", 0.4905, 0.2505, 0.6901], ["Al", 0.5679, 0.1953, 0.7184], ["O", 0.3003, 0.7216, 0.7118], ["O", 0.5293, 0.9946, 0.9617], ["O", 0.9779, 0.4271, 0.8891], ["O", 0.3449, 0.4106, 0.9147], ["Al", 0.6837, 0.0002, 0.7084], ["O", 0.215, 0.3682, 0.9634], ["Y", 0.7049, 0.4613, 0.6817], ["O", 0.3784, 0.6841, 0.6395], ["Al", 0.5664, 0.0318, 0.8389], ["O", 0.2375, 0.3761, 0.6369], ["N", 0.2996, 0.226, 0.7395], ["N", 0.1458, 0.8268, 0.9585], ["O", 0.6188, 0.2868, 0.6429], ["Al", 0.1791, 0.2694, 0.7577], ["O", 0.3275, 0.1455, 0.641], ["Y", 0.8007, 0.8156, 0.6625], ["Y", 0.3383, 0.3299, 0.6751], ["N", 0.2241, 0.6957, 0.9048], ["Al", 0.0508, 0.6205, 0.8879], ["Al", 0.9184, 0.0654, 0.9395], ["Al", 0.2341, 0.8315, 0.7041], ["Al", 0.3751, 0.1687, 0.8198], ["O", 0.5923, 0.0325, 0.8019], ["O", 0.6852, 0.2992, 0.9616], ["O", 0.8146, 0.683, 0.9592], ["Al", 0.2464, 0.0739, 0.7151], ["Y", 0.2362, 0.359, 0.8335], ["N", 0.2509, 0.1581, 0.8483], ["Al", 0.6826, 0.1467, 0.9501], ["Y", 0.0712, 0.5208, 0.7007], ["O", 0.6302, 0.1166, 0.6916], ["N", 0.152, 0.1123, 0.6874], ["O", 0.3585, 0.5733, 0.8114], ["Y", 0.684, 0.2688, 0.7917], ["O", 0.624, 0.79, 0.9602], ["O", 0.0409, 0.2048, 0.9189], ["N", 0.4919, 0.102, 0.7523], ["Al", 0.23, 0.5224, 0.6507], ["Al", 0.9899, 0.0758, 0.7062], ["O", 0.0159, 0.7989, 0.7961], ["O", 0.8085, 0.3592, 0.8365], ["Al", 0.4738, 0.1267, 0.661], ["Al", 0.3829, 0.173, 0.7656], ["Al", 0.4593, 0.6959, 0.8393], ["O", 0.3418, 0.2002, 0.9595], ["O", 0.7578, 0.4683, 0.8861], ["Al", 0.347, 0.6123, 0.7752], ["O", 0.9525, 0.6544, 0.9155], ["N", 0.7611, 0.4971, 0.7816], ["Al", 0.8885, 0.2861, 0.8592], ["O", 0.4158, 0.5532, 0.8633], ["O", 0.693, 0.5392, 0.8372], ["Y", 0.2488, 0.0152, 0.9304], ["O", 0.8266, 0.1308, 0.9626], ["Y", 0.1933, 0.8186, 0.7742], ["N", 0.7361, 0.0738, 0.8572], ["N", 0.8424, 0.6479, 0.6452], ["Al", 0.6602, 0.3814, 0.8562], ["O", 0.9942, 0.9767, 0.6395], ["O", 0.3267, 0.9977, 0.687], ["O", 0.1519, 0.8542, 0.6386], ["Al", 0.5338, 0.9635, 0.7667], ["Al", 0.7761, 0.9448, 0.8315], ["Y", 0.1441, 0.4228, 0.9218], ["O", 0.4821, 0.6011, 0.7573], ["Al", 0.9782, 0.7845, 0.7149], ["Al", 0.8046, 0.2155, 0.672], ["O", 0.0068, 0.1483, 0.7425], ["Al", 0.9795, 0.7989, 0.9396], ["O", 0.4902, 0.9857, 0.641], ["O", 0.806, 0.9713, 0.9113], ["Y", 0.9263, 0.596, 0.8169], ["Al", 0.6978, 0.0246, 0.8957], ["Y", 0.8244, 0.426, 0.9247], ["N", 0.081, 0.548, 0.643], ["Y", 0.453, 0.6395, 0.7114], ["Al", 0.8161, 0.5092, 0.745], ["O", 0.8313, 0.1791, 0.6385], ["O", 0.0399, 0.2736, 0.8537], ["O", 0.519, 0.4998, 0.9626], ["O", 0.2816, 0.0402, 0.7935], ["Al", 0.1723, 0.6859, 0.9438], ["O", 0.8552, 0.1047, 0.6927], ["O", 0.4958, 0.3417, 0.8794], ["Al", 0.0269, 0.6813, 0.6525], ["O", 0.1696, 0.2346, 0.7947], ["Y", 0.6054, 0.5541, 0.7945]]}, "structure_after_r2scan": {"lattice_angstrom": [[9.567, 5.524, 0.0], [-9.567, 5.524, 0.0], [0.0, 0.0, 46.713]], "sites_fractional": [["Ga", 0.0093, 0.4993, 0.6048], ["Ga", 0.1661, 0.8367, 0.5993], ["Ga", 0.9966, 0.9939, 0.6008], ["Ga", 0.1711, 0.333, 0.5999], ["Ga", 0.3374, 0.6744, 0.5989], ["Ga", 0.3326, 0.1659, 0.601], ["Ga", 0.4998, 0.5021, 0.5937], ["Ga", 0.6687, 0.838, 0.5971], ["Ga", 0.5008, 0.003, 0.6005], ["Ga", 0.666, 0.3271, 0.6049], ["Ga", 0.8335, 0.6587, 0.6042], ["Ga", 0.8343, 0.1688, 0.6012], ["N", 0.1699, 0.671, 0.5865], ["N", 0.3351, 0.0028, 0.5866], ["N", 0.1663, 0.1639, 0.5874], ["N", 0.3353, 0.5057, 0.5853], ["N", 0.5014, 0.8384, 0.5856], ["N", 0.5004, 0.3337, 0.588], ["N", 0.6703, 0.6675, 0.5872], ["N", 0.8372, 0.0037, 0.5863], ["N", 0.6655, 0.1666, 0.5869], ["N", 0.8346, 0.4921, 0.5894], ["N", 0.9945, 0.8275, 0.5862], ["N", 0.0052, 0.3347, 0.5875], ["Ga", 0.1658, 0.6667, 0.5453], ["Ga", 0.3335, 0.9998, 0.5451], ["Ga", 0.1661, 0.1658, 0.5454], ["Ga", 0.332, 0.5007, 0.5438], ["Ga", 0.4995, 0.8345, 0.5443], ["Ga", 0.5008, 0.3313, 0.5451], ["Ga", 0.6699, 0.6681, 0.5446], ["Ga", 0.8353, 0.0022, 0.5449], ["Ga", 0.6667, 0.1671, 0.5456], ["Ga", 0.8339, 0.4984, 0.5471], ["Ga", 0.9987, 0.8321, 0.5452], ["Ga", 0.0002, 0.3344, 0.5459], ["N", 0.0, 0.5, 0.5313], ["N", 0.1667, 0.8333, 0.5313], ["N", 0.0, 0.0, 0.5313], ["N", 0.1667, 0.3333, 0.5313], ["N", 0.3333, 0.6667, 0.5313], ["N", 0.3333, 0.1667, 0.5313], ["N", 0.5, 0.5, 0.5313], ["N", 0.6667, 0.8333, 0.5313], ["N", 0.5, 0.0, 0.5313], ["N", 0.6667, 0.3333, 0.5313], ["N", 0.8333, 0.6667, 0.5313], ["N", 0.8333, 0.1667, 0.5313], ["Ga", 0.0, 0.5, 0.4894], ["Ga", 0.1667, 0.8333, 0.4894], ["Ga", 0.0, 0.0, 0.4894], ["Ga", 0.1667, 0.3333, 0.4894], ["Ga", 0.3333, 0.6667, 0.4894], ["Ga", 0.3333, 0.1667, 0.4894], ["Ga", 0.5, 0.5, 0.4894], ["Ga", 0.6667, 0.8333, 0.4894], ["Ga", 0.5, 0.0, 0.4894], ["Ga", 0.6667, 0.3333, 0.4894], ["Ga", 0.8333, 0.6667, 0.4894], ["Ga", 0.8333, 0.1667, 0.4894], ["N", 0.1667, 0.6667, 0.4757], ["N", 0.3333, 1.0, 0.4757], ["N", 0.1667, 0.1667, 0.4757], ["N", 0.3333, 0.5, 0.4757], ["N", 0.5, 0.8333, 0.4757], ["N", 0.5, 0.3333, 0.4757], ["N", 0.6667, 0.6667, 0.4757], ["N", 0.8333, 1.0, 0.4757], ["N", 0.6667, 0.1667, 0.4757], ["N", 0.8333, 0.5, 0.4757], ["N", 0.0, 0.8333, 0.4757], ["N", 1.0, 0.3333, 0.4757], ["Ga", 0.1667, 0.6667, 0.4338], ["Ga", 0.3333, 1.0, 0.4338], ["Ga", 0.1667, 0.1667, 0.4338], ["Ga", 0.3333, 0.5, 0.4338], ["Ga", 0.5, 0.8333, 0.4338], ["Ga", 0.5, 0.3333, 0.4338], ["Ga", 0.6667, 0.6667, 0.4338], ["Ga", 0.8333, 1.0, 0.4338], ["Ga", 0.6667, 0.1667, 0.4338], ["Ga", 0.8333, 0.5, 0.4338], ["Ga", 0.0, 0.8333, 0.4338], ["Ga", 1.0, 0.3333, 0.4338], ["N", 0.0, 0.5, 0.4201], ["N", 0.1667, 0.8333, 0.4201], ["N", 0.0, 0.0, 0.4201], ["N", 0.1667, 0.3333, 0.4201], ["N", 0.3333, 0.6667, 0.4201], ["N", 0.3333, 0.1667, 0.4201], ["N", 0.5, 0.5, 0.4201], ["N", 0.6667, 0.8333, 0.4201], ["N", 0.5, 0.0, 0.4201], ["N", 0.6667, 0.3333, 0.4201], ["N", 0.8333, 0.6667, 0.4201], ["N", 0.8333, 0.1667, 0.4201], ["Ga", 0.0, 0.5, 0.3782], ["Ga", 0.1667, 0.8333, 0.3782], ["Ga", 0.0, 0.0, 0.3782], ["Ga", 0.1667, 0.3333, 0.3782], ["Ga", 0.3333, 0.6667, 0.3782], ["Ga", 0.3333, 0.1667, 0.3782], ["Ga", 0.5, 0.5, 0.3782], ["Ga", 0.6667, 0.8333, 0.3782], ["Ga", 0.5, 0.0, 0.3782], ["Ga", 0.6667, 0.3333, 0.3782], ["Ga", 0.8333, 0.6667, 0.3782], ["Ga", 0.8333, 0.1667, 0.3782], ["N", 0.1667, 0.6667, 0.3645], ["N", 0.3333, 1.0, 0.3645], ["N", 0.1667, 0.1667, 0.3645], ["N", 0.3333, 0.5, 0.3645], ["N", 0.5, 0.8333, 0.3645], ["N", 0.5, 0.3333, 0.3645], ["N", 0.6667, 0.6667, 0.3645], ["N", 0.8333, 1.0, 0.3645], ["N", 0.6667, 0.1667, 0.3645], ["N", 0.8333, 0.5, 0.3645], ["N", 0.0, 0.8333, 0.3645], ["N", 1.0, 0.3333, 0.3645], ["H", 0.3333, 1.0, 0.3427], ["H", 0.1667, 0.1667, 0.3427], ["H", 0.3333, 0.5, 0.3427], ["H", 0.5, 0.8333, 0.3427], ["H", 0.6667, 0.6667, 0.3427], ["H", 0.6667, 0.1667, 0.3427], ["H", 0.8333, 0.5, 0.3427], ["H", 0.0, 0.8333, 0.3427], ["H", 1.0, 0.3333, 0.3427], ["Ga", 0.0028, 0.4977, 0.9941], ["Ga", 0.1612, 0.8316, 0.9985], ["Ga", 0.9966, 0.9968, 0.0006], ["Ga", 0.1671, 0.3361, 0.0012], ["Ga", 0.3292, 0.667, 1.0], ["Ga", 0.3324, 0.1698, 0.9995], ["Ga", 0.5014, 0.501, 0.0029], ["Ga", 0.6624, 0.8304, 0.0008], ["Ga", 0.4986, 0.9985, 0.0023], ["Ga", 0.6681, 0.3313, 0.0003], ["Ga", 0.8322, 0.6678, 1.0], ["Ga", 0.8356, 0.1626, 0.0021], ["N", 0.1634, 0.6654, 0.0131], ["N", 0.3316, 0.0015, 0.0126], ["N", 0.1648, 0.1659, 0.0138], ["N", 0.3358, 0.5049, 0.0146], ["N", 0.4976, 0.8315, 0.0143], ["N", 0.5013, 0.3323, 0.0139], ["N", 0.6674, 0.6677, 0.0145], ["N", 0.8289, 0.9938, 0.0147], ["N", 0.6674, 0.1644, 0.0146], ["N", 0.8356, 0.501, 0.0117], ["N", 0.9974, 0.8315, 0.0143], ["N", 0.9989, 0.3333, 0.0133], ["Ga", 0.1654, 0.6659, 0.0546], ["Ga", 0.3321, 0.9999, 0.0551], ["Ga", 0.1664, 0.1665, 0.0555], ["Ga", 0.3335, 0.5013, 0.056], ["Ga", 0.4994, 0.8324, 0.0559], ["Ga", 0.5003, 0.3325, 0.0557], ["Ga", 0.6677, 0.6674, 0.0561], ["Ga", 0.8328, 0.999, 0.0561], ["Ga", 0.667, 0.1666, 0.056], ["Ga", 0.8351, 0.5006, 0.0543], ["Ga", 0.9998, 0.8329, 0.0555], ["Ga", 0.0002, 0.3348, 0.0552], ["N", 0.0, 0.5, 0.0693], ["N", 0.1667, 0.8333, 0.0693], ["N", 0.0, 0.0, 0.0693], ["N", 0.1667, 0.3333, 0.0693], ["N", 0.3333, 0.6667, 0.0693], ["N", 0.3333, 0.1667, 0.0693], ["N", 0.5, 0.5, 0.0693], ["N", 0.6667, 0.8333, 0.0693], ["N", 0.5, 0.0, 0.0693], ["N", 0.6667, 0.3333, 0.0693], ["N", 0.8333, 0.6667, 0.0693], ["N", 0.8333, 0.1667, 0.0693], ["Ga", 0.0, 0.5, 0.1112], ["Ga", 0.1667, 0.8333, 0.1112], ["Ga", 0.0, 0.0, 0.1112], ["Ga", 0.1667, 0.3333, 0.1112], ["Ga", 0.3333, 0.6667, 0.1112], ["Ga", 0.3333, 0.1667, 0.1112], ["Ga", 0.5, 0.5, 0.1112], ["Ga", 0.6667, 0.8333, 0.1112], ["Ga", 0.5, 0.0, 0.1112], ["Ga", 0.6667, 0.3333, 0.1112], ["Ga", 0.8333, 0.6667, 0.1112], ["Ga", 0.8333, 0.1667, 0.1112], ["N", 0.1667, 0.6667, 0.1249], ["N", 0.3333, 1.0, 0.1249], ["N", 0.1667, 0.1667, 0.1249], ["N", 0.3333, 0.5, 0.1249], ["N", 0.5, 0.8333, 0.1249], ["N", 0.5, 0.3333, 0.1249], ["N", 0.6667, 0.6667, 0.1249], ["N", 0.8333, 1.0, 0.1249], ["N", 0.6667, 0.1667, 0.1249], ["N", 0.8333, 0.5, 0.1249], ["N", 0.0, 0.8333, 0.1249], ["N", 1.0, 0.3333, 0.1249], ["Ga", 0.1667, 0.6667, 0.1668], ["Ga", 0.3333, 1.0, 0.1668], ["Ga", 0.1667, 0.1667, 0.1668], ["Ga", 0.3333, 0.5, 0.1668], ["Ga", 0.5, 0.8333, 0.1668], ["Ga", 0.5, 0.3333, 0.1668], ["Ga", 0.6667, 0.6667, 0.1668], ["Ga", 0.8333, 1.0, 0.1668], ["Ga", 0.6667, 0.1667, 0.1668], ["Ga", 0.8333, 0.5, 0.1668], ["Ga", 0.0, 0.8333, 0.1668], ["Ga", 1.0, 0.3333, 0.1668], ["N", 0.0, 0.5, 0.1805], ["N", 0.1667, 0.8333, 0.1805], ["N", 0.0, 0.0, 0.1805], ["N", 0.1667, 0.3333, 0.1805], ["N", 0.3333, 0.6667, 0.1805], ["N", 0.3333, 0.1667, 0.1805], ["N", 0.5, 0.5, 0.1805], ["N", 0.6667, 0.8333, 0.1805], ["N", 0.5, 0.0, 0.1805], ["N", 0.6667, 0.3333, 0.1805], ["N", 0.8333, 0.6667, 0.1805], ["N", 0.8333, 0.1667, 0.1805], ["Ga", 0.0, 0.5, 0.2224], ["Ga", 0.1667, 0.8333, 0.2224], ["Ga", 0.0, 0.0, 0.2224], ["Ga", 0.1667, 0.3333, 0.2224], ["Ga", 0.3333, 0.6667, 0.2224], ["Ga", 0.3333, 0.1667, 0.2224], ["Ga", 0.5, 0.5, 0.2224], ["Ga", 0.6667, 0.8333, 0.2224], ["Ga", 0.5, 0.0, 0.2224], ["Ga", 0.6667, 0.3333, 0.2224], ["Ga", 0.8333, 0.6667, 0.2224], ["Ga", 0.8333, 0.1667, 0.2224], ["N", 0.1667, 0.6667, 0.2361], ["N", 0.3333, 1.0, 0.2361], ["N", 0.1667, 0.1667, 0.2361], ["N", 0.3333, 0.5, 0.2361], ["N", 0.5, 0.8333, 0.2361], ["N", 0.5, 0.3333, 0.2361], ["N", 0.6667, 0.6667, 0.2361], ["N", 0.8333, 1.0, 0.2361], ["N", 0.6667, 0.1667, 0.2361], ["N", 0.8333, 0.5, 0.2361], ["N", 0.0, 0.8333, 0.2361], ["N", 1.0, 0.3333, 0.2361], ["H", 0.3333, 1.0, 0.2579], ["H", 0.1667, 0.1667, 0.2579], ["H", 0.3333, 0.5, 0.2579], ["H", 0.5, 0.8333, 0.2579], ["H", 0.6667, 0.6667, 0.2579], ["H", 0.6667, 0.1667, 0.2579], ["H", 0.8333, 0.5, 0.2579], ["H", 0.0, 0.8333, 0.2579], ["H", 1.0, 0.3333, 0.2579], ["Al", 0.4941, 0.834, 0.9455], ["O", 0.6574, 0.847, 0.6359], ["O", 0.3311, 0.7073, 0.96], ["N", 0.0324, 0.9215, 0.9095], ["Al", 0.8415, 0.1024, 0.7667], ["Al", 0.3507, 0.3618, 0.9492], ["Al", 0.3603, 0.8486, 0.8884], ["O", 0.5303, 0.5329, 0.684], ["O", 0.8753, 0.2774, 0.777], ["Al", 0.1578, 0.0052, 0.6573], ["N", 0.144, 0.8947, 0.7331], ["N", 0.8967, 0.9126, 0.8491], ["N", 0.6779, 0.9958, 0.7468], ["O", 0.8067, 0.6308, 0.7215], ["O", 0.0036, 0.6866, 0.8588], ["Y", 0.0408, 0.0002, 0.8104], ["O", 0.8935, 0.8896, 0.705], ["Al", 0.4753, 0.4919, 0.8901], ["Al", 0.5145, 0.8457, 0.6527], ["Al", 0.3878, 0.1623, 0.8714], ["N", 0.0282, 0.5031, 0.9541], ["O", 0.9733, 0.5208, 0.7426], ["O", 0.6255, 0.6275, 0.9083], ["O", 0.461, 0.3045, 0.7948], ["O", 0.3733, 0.7896, 0.772], ["O", 0.854, 0.0204, 0.7983], ["O", 0.3579, 0.0142, 0.8926], ["O", 0.9718, 0.9755, 0.962], ["O", 0.0856, 0.5857, 0.795], ["Al", 0.6432, 0.6542, 0.9451], ["O", 0.5144, 0.8846, 0.909], ["O", 0.4252, 0.8464, 0.8526], ["O", 0.5769, 0.8433, 0.6881], ["O", 0.6146, 0.7812, 0.8254], ["Y", 0.0263, 0.0768, 0.8796], ["O", 0.1802, 0.4489, 0.7593], ["O", 0.2425, 0.4785, 0.6877], ["O", 0.8558, 0.3815, 0.6842], ["O", 0.7063, 0.1751, 0.9137], ["Y", 0.8391, 0.7214, 0.8781], ["Al", 0.0213, 0.4469, 0.7707], ["O", 0.6844, 0.3597, 0.7272], ["N", 0.0464, 0.7131, 0.6901], ["N", 0.5116, 0.1764, 0.8423], ["O", 0.4813, 0.2479, 0.6903], ["Al", 0.558, 0.1942, 0.719], ["O", 0.2916, 0.7226, 0.7108], ["O", 0.5241, 0.9939, 0.9619], ["O", 0.9682, 0.4257, 0.8894], ["O", 0.3371, 0.412, 0.9149], ["Al", 0.6735, 0.9994, 0.7089], ["O", 0.2087, 0.3677, 0.9636], ["Y", 0.6951, 0.46, 0.6823], ["O", 0.3729, 0.6834, 0.6397], ["Al", 0.5554, 0.0309, 0.8391], ["O", 0.2337, 0.378, 0.6371], ["N", 0.2883, 0.2266, 0.7399], ["N", 0.1379, 0.8261, 0.9586], ["O", 0.6128, 0.2842, 0.6429], ["Al", 0.1685, 0.2714, 0.7582], ["O", 0.3223, 0.1445, 0.6411], ["Y", 0.7973, 0.8154, 0.663], ["Y", 0.3276, 0.3283, 0.6763], ["N", 0.2152, 0.6943, 0.905], ["Al", 0.0418, 0.6187, 0.8881], ["Al", 0.91, 0.0618, 0.9392], ["Al", 0.2227, 0.831, 0.7042], ["Al", 0.3637, 0.1683, 0.8205], ["O", 0.5803, 0.033, 0.8021], ["O", 0.6778, 0.2977, 0.9618], ["O", 0.807, 0.6835, 0.9595], ["Al", 0.2322, 0.0729, 0.7162], ["Y", 0.2259, 0.36, 0.8339], ["N", 0.241, 0.1589, 0.8492], ["Al", 0.6761, 0.146, 0.95], ["Y", 0.0622, 0.5212, 0.7011], ["O", 0.6182, 0.1145, 0.6916], ["N", 0.1413, 0.1115, 0.6878], ["O", 0.346, 0.5743, 0.8119], ["Y", 0.6732, 0.2701, 0.7929], ["O", 0.616, 0.7889, 0.9604], ["O", 0.0334, 0.202, 0.919], ["N", 0.4769, 0.0992, 0.7521], ["Al", 0.2238, 0.5224, 0.6514], ["Al", 0.9794, 0.0757, 0.7068], ["O", 0.0047, 0.8001, 0.7962], ["O", 0.7976, 0.3588, 0.837], ["Al", 0.4672, 0.1256, 0.6614], ["Al", 0.3725, 0.1742, 0.7662], ["Al", 0.4489, 0.6962, 0.8397], ["O", 0.3351, 0.2003, 0.9596], ["O", 0.7498, 0.4698, 0.8863], ["Al", 0.3362, 0.6126, 0.7757], ["O", 0.9469, 0.653, 0.9163], ["N", 0.7504, 0.4967, 0.7818], ["Al", 0.8764, 0.2838, 0.8594], ["O", 0.4065, 0.5536, 0.8635], ["O", 0.6787, 0.5357, 0.8372], ["Y", 0.2349, 0.0145, 0.9301], ["O", 0.8196, 0.1292, 0.9625], ["Y", 0.1834, 0.8201, 0.7748], ["N", 0.7259, 0.0735, 0.8572], ["N", 0.8354, 0.6457, 0.6447], ["Al", 0.6501, 0.382, 0.8567], ["O", 0.9929, 0.9731, 0.6401], ["O", 0.3066, 0.9944, 0.6854], ["O", 0.1468, 0.85, 0.6384], ["Al", 0.5228, 0.9641, 0.767], ["Al", 0.7658, 0.9451, 0.8319], ["Y", 0.1339, 0.4198, 0.9218], ["O", 0.4702, 0.5995, 0.7578], ["Al", 0.9672, 0.783, 0.7156], ["Al", 0.7948, 0.2142, 0.6722], ["O", 0.996, 0.1498, 0.7429], ["Al", 0.9707, 0.7962, 0.9398], ["O", 0.4845, 0.984, 0.6412], ["O", 0.7936, 0.9688, 0.9117], ["Y", 0.9149, 0.5985, 0.8172], ["Al", 0.6878, 0.0228, 0.8956], ["Y", 0.8148, 0.4246, 0.9244], ["N", 0.0743, 0.5465, 0.6431], ["Y", 0.4437, 0.6386, 0.7122], ["Al", 0.8044, 0.5079, 0.7452], ["O", 0.8235, 0.1779, 0.6387], ["O", 0.0291, 0.273, 0.8542], ["O", 0.5127, 0.4996, 0.9627], ["O", 0.2702, 0.0416, 0.7939], ["Al", 0.1638, 0.6847, 0.9436], ["O", 0.8442, 0.1028, 0.6928], ["O", 0.4874, 0.3422, 0.8802], ["Al", 0.019, 0.679, 0.6526], ["O", 0.1593, 0.2373, 0.7951], ["Y", 0.594, 0.5514, 0.7947]]}, "definitions": "The barrier for holes is the channel's valence edge less the insulator's, and that for electrons is the insulator's conduction edge less the channel's. By our own rule, the glass's valence edge passes over one filled level for every 20 anions, which in oxides usually puts it 0.2 to 0.7 eV under the highest, and with nitrogen can put it further. Its conduction edge passes over up to as many empty levels that are spread over fewer than ten atoms.", "run_times": ["r²SCAN and HSE06 on the channel's crystal (4 atoms): 11 s on 16 vCPUs (Intel Xeon).", "melt, quench and vibrations of the glass with PET-MAD, 6 runs (118 atoms): 1,115 to 1,264 s each on 4 vCPUs (Intel Xeon).", "r²SCAN relaxation of the glass in the DFT code, 6 runs (118 atoms): 129 to 328 s each on 16 vCPUs (AMD EPYC, Intel Xeon).", "levels of the glass in the DFT code, once with HSE06 and twice with dielectric-dependent PBE0, 6 runs (118 atoms): 166 to 237 s each on 16 vCPUs (AMD EPYC).", "melt and quench of the insulator on the channel with PET-MAD, 10 runs (301 atoms): 1,020 to 1,540 s each on 16 vCPUs (AMD EPYC, Intel Xeon).", "r²SCAN relaxation of the stack in the DFT code, 10 runs (391 atoms): 407 to 665 s each on 16 vCPUs (AMD EPYC)."]}